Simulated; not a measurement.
{"formula": "Li5AlS4", "space_group": "P2_1/m", "property": "Seebeck coefficient against doping and temperature", "of": {"carriers": "electrons"}, "method": {"name": "Boltzmann equation at a constant relaxation time, on HSE06's bands with spin–orbit coupling, as our own script fitted them to its levels and r²SCAN's", "program": "The DFT code and BoltzTraP2 26.3.1", "known_error": "In our only tests with gaps over 1 eV in r²SCAN, on three oxides and TiCoSb, whose gaps reach 2.2 eV, it fell short of all 14 measured coefficients, typically by a third."}, "notes": ["BoltzTraP2 interpolated the bands from 333 k-points that symmetry leaves distinct, and misses further points near the edges by about 2 meV.", "Each mass is that of one parabolic band with as many electrons and the same conductivity or Seebeck coefficient.", "The values without an axis are for grains of all orientations side by side. In so low a symmetry the axes are the conductivity's principal ones, which are found anew at each doping and temperature.", "While one sign of carrier conducts, the coefficient depends on how the relaxation time changes with energy, and not on its length. The second set of values has scattering in proportion to the density of states, which in doped crystals missed measurements by more, nearly always falling short, and sometimes had the wrong sign.", "Doping only moves the Fermi level in the static crystal's bands, which is crude at 10²¹ per cm³. Phonon drag and polarons are left out, and whether the crystal can be so doped or so heated isn't calculated.", "The remaining notes are on the crystal's structure and ground state.", "The gap in r²SCAN is typically 20 to 30% too narrow, by our tests."], "caution": "The crystal's structure or ground state is in some doubt; see the notes after the results.", "values": {"net_doping_per_cm3": [1e+18, 1e+19, 1e+20, 1e+21], "seebeck_coefficient_microvolt_per_K": {"300 K": [-433, -244, -114, -36], "600 K": [-567, -372, -200, -71], "900 K": [-642, -445, -258, -104]}, "seebeck_coefficient_with_scattering_by_density_of_states_microvolt_per_K": {"300 K": [-364, -175, -30, -13], "600 K": [-465, -270, -103, -31], "900 K": [-537, -341, -161, -50]}, "seebeck_coefficient_by_axis_microvolt_per_K": {"best conducting": {"300 K": [-434, -244, -112, -42], "600 K": [-568, -373, -202, -84], "900 K": [-649, -452, -266, -120]}, "second": {"300 K": [-438, -249, -120, -22], "600 K": [-568, -372, -196, -46], "900 K": [-629, -431, -241, -69]}, "third": {"300 K": [-412, -221, -92, -58], "600 K": [-560, -367, -213, -97], "900 K": [-666, -470, -289, -135]}}, "conductivity_over_relaxation_time_1e18_per_ohm_m_s": {"300 K": [0.057, 0.56, 5.0, 38], "600 K": [0.05, 0.49, 4.6, 37], "900 K": [0.044, 0.44, 4.3, 35]}, "conductivity_over_relaxation_time_by_axis_1e18_per_ohm_m_s": {"best conducting": {"300 K": [0.083, 0.82, 7.4, 58], "600 K": [0.073, 0.72, 6.8, 58], "900 K": [0.066, 0.66, 6.4, 57]}, "second": {"300 K": [0.07, 0.69, 6.6, 45], "600 K": [0.064, 0.63, 6.0, 41], "900 K": [0.055, 0.55, 5.3, 36]}, "third": {"300 K": [0.017, 0.16, 1.1, 13], "600 K": [0.012, 0.12, 1.1, 12], "900 K": [0.012, 0.11, 1.1, 12]}}, "fermi_level_above_the_conduction_band_bottom_eV": {"300 K": [-0.06, 0.0, 0.11, 0.33], "600 K": [-0.19, -0.07, 0.07, 0.31], "900 K": [-0.36, -0.18, 0.02, 0.3]}, "conductivity_mass_in_electron_masses": {"300 K": [0.5, 0.5, 0.56, 0.74], "600 K": [0.57, 0.57, 0.61, 0.76], "900 K": [0.64, 0.64, 0.66, 0.8]}, "seebeck_mass_in_electron_masses": {"300 K": [0.63, 0.65, 0.91, 1.2], "600 K": [0.88, 0.9, 1.0, 1.2], "900 K": [1.1, 1.1, 1.1, 1.3]}, "highest_power_factor_over_relaxation_time_1e10_W_per_m_K2_s": {"300 K": 8.3, "600 K": 23, "900 K": 41}, "doping_at_that_power_factor_per_cm3": {"300 K": 3e+20, "600 K": 4e+20, "900 K": 5e+20}, "seebeck_coefficient_at_that_power_factor_microvolt_per_K": {"300 K": -81, "600 K": -125, "900 K": -140}, "with_a_coefficient_of_at_least_100_microvolt_per_K": {"highest_power_factor_over_relaxation_time_1e10_W_per_m_K2_s": {"300 K": 7.5}, "doping_at_that_power_factor_per_cm3": {"300 K": 2e+20}, "seebeck_coefficient_at_that_power_factor_microvolt_per_K": {"300 K": -101}}, "gap_of_these_bands_eV": 4.67}, "structure": {"cell": {"a": 6.227, "b": 7.785, "c": 6.867, "beta": 90.76}, "sites": [["Li", "2a", 0, 0, 0], ["Li", "2e", 0.0159, 0.25, 0.4642], ["Li", "2e", 0.3446, 0.25, 0.8347], ["Li", "4f", 0.354, 0.5154, 0.3343], ["Al", "2e", 0.6322, 0.25, 0.1739], ["S", "2e", 0.2687, 0.25, 0.175], ["S", "2e", 0.7522, 0.25, 0.8676], ["S", "4f", 0.243, 0.5147, 0.6697]], "relaxed_in": "r²SCAN", "starting_structure": "a calculated one from the Open Quantum Materials Database"}, "ground_state": {"method": "r²SCAN", "program": "dft", "energy_above_hull_meV_per_atom": 10, "magnetic_order": "none"}, "notes_on_the_results": {"notes": ["The bands are r²SCAN's, corrected by a fit to HSE06's own levels at 45 k-points. Near the edges the fit misses a point that is left out of it by about 5 meV, on average.", "The bands have a gap of 4.67 eV, against a gap of 4.20 eV in r²SCAN with spin–orbit coupling.", "Within 0.3 eV of their bottom, the conduction bands have minima at the zone-boundary point k = (0, 0, 0.5) (one valley), at the zone-boundary point k = (0.5, 0, 0) (one valley, 0.17 eV higher) and at Γ (one valley, 0.30 eV higher). Here k is in the reciprocal axes of the conventional cell. Valleys with a barrier of under 15 meV between them count as one.", "The highest power factor is sought among the dopings of 10¹⁷ to 10²¹ per cm³ that give the coefficient the carriers' own sign, and leave the Fermi level within 0.5 eV of the gap. At 300 K its coefficient is under 100 μV/K in size, so the carriers' own conduction of heat would leave a poor thermoelectric.", "The remaining notes are on the crystal's structure and ground state.", "The crystal lies 10 meV per atom above another structure of this formula, one built by analogy with a form of Li₅AlO₄, in space group Pmmn."]}, "run_times": {"this_property": ["r²SCAN+SOC single point with band energies, 7 runs (20 atoms, 36 k-points): from 8 s (bands at 9 k-points) to 49 s (bands at 143 k-points) on 16 vCPUs (AMD EPYC), summing to 2.9 min.", "Gaussian-process model of a hybrid's correction to the bands, 3 runs: 2 to 3 s each on 4 vCPUs (AMD EPYC), summing to 8 s.", "HSE06+SOC single point with band energies, 2 runs (20 atoms, 16 k-points, light settings): 1.9 min (bands at 16 k-points) and 2.1 min (bands at 20 k-points) on 16 vCPUs (AMD EPYC).", "BoltzTraP2, band interpolation and Boltzmann transport (20 atoms, 14 bands, 333 irreducible k-points): 5 s on 4 vCPUs (AMD EPYC).", "BoltzTraP2, band interpolation and search for valleys (20 atoms, 14 bands, 333 irreducible k-points): 3 s on 4 vCPUs (AMD EPYC).", "Together these used 1.8 vCPU-hours."]}}